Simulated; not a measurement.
{"subject": "Diffusion of Bi along the coincidence interface of Cu(111) with β-Si3N4(0001)", "series": ["Solutes and the host's own atoms diffusing along the coincidence interface of Cu(111) with β-Si3N4(0001), in which the moving element changes", "Diffusion of Bi along interfaces of Cu (fcc), in which the liner or cap changes"], "method": "Plane-wave PAW r²SCAN, at a cutoff of 510 eV, with no spin–orbit coupling, zero-point energy, tunnelling or entropy. The periodic cell has 116 sites and one defect, 7.6 Å from its images. Its size is fixed, as are the atoms at its second interface, 14.0 Å away through the Cu and 11.9 Å on the other side. The perfect crystal's cell has 108 sites, and meshes that are about as dense. A learned potential proposed the defect's forms and the hops between them, some of several atoms at once, from 4.5 Å into the Cu, where heights are negative, to 1.0 Å beyond the interface. The guest wasn't tried on the sites of the Si3N4 or inside that, where it may lie lower. An optimiser of ours then relaxed on r²SCAN's forces the forms that might be lowest, and the forms and saddles of the lowest routes, aiming at 0.03 eV/Å, on 6 k-points and with a Gaussian smearing of 0.25 eV. Those runs had no spin. It passed by those of the host's hops that the potential, corrected by the case's DFT results, put about 0.3 eV or more under their route's top. Hops in which atoms pass from site to site in a ring round the cell were left out. Each relaxed hop was traced from end to end, in steps that move no atom by more than about 1 Å, so a short one may have no points but its ends and its top. No frequencies were calculated. Each energy is a single point on 42 k-points, with a search for lower electronic states, extrapolated from a smearing of 0.15 eV. There the program solves a few k-points and interpolates to the rest, and the search's trials take a coarser mesh. The other methods are such single points on r²SCAN's deciding structures, on 42 k-points, scaled to their own volume of Cu: PBEsol (480 eV, lengths × 0.9964) and RPBE (480 eV, lengths × 1.0269). Lengths, charges and moments are r²SCAN's. A route is a chain of hops that carries Bi on without end, at least partly along the named direction, and its migration barrier is its highest point over that defect's lowest form. A guest and its vacancy or extra atom travel together, within about half the cell's width, so routes on which they part are left out. Each activation energy counts from the lowest state in its own cell, so where the interface binds the mover it can have a higher one than the crystal and still carry more. An activation energy adds the cost of forming that defect from the lowest state of Bi in the same cell, with the host's atoms taken from or given to the perfect crystal.", "known_errors": "In random cases without a gap, a second search, twice as hard and on another potential, changed the easiest direction's value by 0.03 eV on average (2% of the mean value), and by over 0.1 eV in 4 of 32, and the other direction's by 0.02 eV on average (1% of the mean value), and by over 0.1 eV in 3 of 32. In tests, mostly of metals' grain boundaries, a new search in a cell of about twice the area changed the easiest direction's value by 0.15 eV on average (8% of the mean value), and by over 0.1 eV in 7 of 12, and the other direction's by 0.13 eV on average (6% of the mean value), and by over 0.1 eV in 3 of 11. One ordered boundary or interface at 0 K isn't a real one, which is more disordered and has many routes.", "lab_check": "This sort missed its lab check, of activation energies along wires' interfaces. Differences between liners or caps were off by 0.39 eV, or 128% of their measured size. Real liners and caps are often amorphous, and ours are crystals.", "clean_interface": {"method": "r²SCAN", "surface_cells_of_wire_and_partner": [9, 1], "angle_between_their_shortest_lattice_vectors_deg": 0.0, "wire_strain_percent": 0, "partner_principal_strains_percent": [-0.3, -0.3], "wire_thickness_A": 14.0, "partner_thickness_A": 11.8, "wire_atoms_in_a_full_layer": 9, "wire_atoms_added_at_the_interface": -3, "wires_outer_layers": [{"atoms": 6, "spacing_from_the_partners_first_layer_A": 1.36}], "pairs_across_the_interface": {"Cu-N": {"shortest_A": 2.0, "within_2.44_A": {"pairs_per_nm2": 12.0, "mean_A": 2.01}}, "Cu-Si": {"shortest_A": 2.43, "within_2.92_A": {"pairs_per_nm2": 12.0, "mean_A": 2.51}}}, "work_of_parting_one_layer_within_the_wire_J_m2": 2.68, "found_by": "learned potentials' searches over translations and the number of the wire's atoms, with the lowest forms relaxed in r²SCAN. The orientation and termination were chosen, and the interface was kept sharp."}, "doubts": ["Some of these results are doubtful; see the notes after them."], "in_the_perfect_crystal": [{"defect": "Bi on a site", "searched": {"PET-MAD": {"starts": 5, "forms": 1}, "r²SCAN": {"forms": 1}}, "forms": [{"form": "A", "Bi": {"neighbours_A": {"Cu": [2.66, 2.66, 2.66, 2.67, 2.67, 2.67, 2.67, 2.67, 2.67, 2.67, 2.67, 2.67]}, "next_atom_beyond_those_A": 3.59, "Voronoi_volume_A3": 13.4, "from_the_nearest_Cu_site_A": 0.0, "Bader_charge_e": 0.14}, "over_the_lowest_form_eV": {"r²SCAN": 0.0}}], "lowest_form_over_the_lowest_state_of_Bi_here_eV": {"r²SCAN": 0.0, "PBEsol": 0.0, "RPBE": 0.0}}, {"defect": "Bi in place of Cu, with one Cu vacancy", "searched": {"PET-MAD": {"starts": 20, "forms": 5, "paths": 9}, "r²SCAN": {"forms": 2, "paths": 2, "further_tops_looked_at": 1}}, "forms": [{"form": "A", "Bi": {"neighbours_A": {"Cu": [2.59, 2.59, 2.59, 2.59, 2.67, 2.67, 2.77, 2.77, 2.78, 2.78, 2.85]}, "next_atom_beyond_those_A": 3.34, "Voronoi_volume_A3": 15.1, "from_the_nearest_Cu_site_A": 0.32, "Bader_charge_e": 0.17}, "emptiest_Cu_site_before_it_was_emptied": {"neighbours_A": {"Cu": [2.53, 2.53, 2.53, 2.53, 2.53, 2.53, 2.53, 2.53, 2.53, 2.53, 2.53, 2.53]}, "next_atom_beyond_those_A": 3.58, "Voronoi_volume_A3": 11.4}, "nearest_atom_to_that_site_now_A": 2.21, "Bi_to_that_A": 2.21, "over_the_lowest_form_eV": {"r²SCAN": 0.0}}, {"form": "B", "Bi": {"neighbours_A": {"Cu": [2.65, 2.66, 2.66, 2.66, 2.66, 2.67, 2.67, 2.68, 2.68, 2.68, 2.68, 2.68]}, "next_atom_beyond_those_A": 3.57, "Voronoi_volume_A3": 13.4, "from_the_nearest_Cu_site_A": 0.03, "Bader_charge_e": 0.14}, "emptiest_Cu_site_before_it_was_emptied": {"neighbours_A": {"Cu": [2.53, 2.53, 2.53, 2.53, 2.53, 2.53, 2.53, 2.53, 2.53, 2.53, 2.53, 2.53]}, "next_atom_beyond_those_A": 3.58, "Voronoi_volume_A3": 11.4}, "nearest_atom_to_that_site_now_A": 2.39, "Bi_to_that_A": 4.35, "over_the_lowest_form_eV": {"r²SCAN": 0.59}}], "lowest_form_over_the_lowest_state_of_Bi_here_eV": {"r²SCAN": 0.55, "PBEsol": 0.65, "RPBE": 0.49}, "main_hops": [{"hop": 1, "between_forms": ["A", "A"], "atoms_that_move_A": [["Bi", 1.89]], "Bi_at_the_top": {"neighbours_A": {"Cu": [2.51, 2.51, 2.51, 2.51, 2.84, 2.84, 2.84, 2.85]}, "next_atom_beyond_those_A": 3.33, "Voronoi_volume_A3": 16.3, "Bader_charge_e": 0.26}, "top_over_its_two_ends_eV": {"r²SCAN": [0.31, 0.31]}, "top_over_the_lowest_form_eV": {"r²SCAN": 0.31}}, {"hop": 2, "between_forms": ["A", "B"], "atoms_that_move_A": [["Cu", 2.38]], "Cu_at_the_top": {"neighbours_A": {"Cu": [2.33, 2.34, 2.35, 2.37]}, "next_atom_beyond_those_A": 2.69, "Voronoi_volume_A3": 14.6, "Bader_charge_e": 0.06}, "top_over_its_two_ends_eV": {"r²SCAN": [0.91, 0.33]}, "top_over_the_lowest_form_eV": {"r²SCAN": 0.91}}], "lowest_route_in_any_direction": {"hops_in_a_repeat": 7, "repeat_A": 2.53, "highest_hop": 2, "migration_barrier_eV": {"r²SCAN": 0.91, "PBEsol": 0.92, "RPBE": 0.78}}}, {"defect": "Bi as an interstitial, or on a site beside an interstitial Cu atom", "not_calculated": "The learned potential put this defect's forms, and any routes that it found, over 1 eV above another's."}], "at_the_interface": [{"defect": "Bi on a site", "searched": {"PET-MAD": {"starts": 21, "forms": 5}, "r²SCAN": {"forms": 1}}, "forms": [{"form": "A", "Bi": {"height_A": -2.38, "neighbours_A": {"Cu": [2.58, 2.6, 2.63, 2.63, 2.66, 2.69, 2.71, 2.86, 2.87, 2.89]}, "next_atom_beyond_those_A": 3.2, "Voronoi_volume_A3": 15.7, "from_the_nearest_Cu_site_A": 0.42, "Bader_charge_e": 0.25}, "over_the_lowest_form_eV": {"r²SCAN": 0.0}}]}, {"defect": "Bi in place of Cu, with one Cu vacancy", "searched": {"PET-MAD": {"starts": 102, "forms": 77, "paths": 238}, "r²SCAN": {"forms": 11, "paths": 10, "further_tops_looked_at": 4}}, "forms": [{"form": "A", "Bi": {"height_A": -1.96, "neighbours_A": {"Cu": [2.67, 2.68, 2.7, 2.73, 2.74, 2.76, 2.84, 3.14, 3.2, 3.25, 3.32], "Si": [3.03, 3.41], "N": [3.06, 3.24]}, "next_atom_beyond_those_A": 3.97, "Voronoi_volume_A3": 17.6, "from_the_nearest_Cu_site_A": 0.81, "Bader_charge_e": 0.32}, "emptiest_Cu_site_before_it_was_emptied": {"height_A": -0.68, "neighbours_A": {"N": [2.01]}, "next_atom_beyond_those_A": 2.46, "Voronoi_volume_A3": 12.8}, "nearest_atom_to_that_site_now_A": 1.77, "Bi_to_that_A": 1.77, "over_the_lowest_form_eV": {"r²SCAN": 0.0}}, {"form": "B", "Bi": {"height_A": -2.4, "neighbours_A": {"Cu": [2.52, 2.63, 2.67, 2.83, 2.84, 2.96, 2.99, 3.04, 3.09, 3.19], "Si": [3.19]}, "next_atom_beyond_those_A": 3.23, "Voronoi_volume_A3": 18.0, "from_the_nearest_Cu_site_A": 1.24, "Bader_charge_e": 0.3}, "emptiest_Cu_site_before_it_was_emptied": {"height_A": -2.75, "neighbours_A": {"Cu": [2.49, 2.49, 2.51, 2.51, 2.51, 2.51, 2.51, 2.51, 2.52, 2.56]}, "next_atom_beyond_those_A": 3.47, "Voronoi_volume_A3": 13.0}, "nearest_atom_to_that_site_now_A": 1.41, "Bi_to_that_A": 1.41, "over_the_lowest_form_eV": {"r²SCAN": 0.64}}, {"form": "C", "Bi": {"height_A": -2.59, "neighbours_A": {"Cu": [2.57, 2.68, 2.71, 2.73, 2.76, 2.79, 2.9, 2.93, 3.05, 3.23]}, "next_atom_beyond_those_A": 3.29, "Voronoi_volume_A3": 17.5, "from_the_nearest_Cu_site_A": 0.76, "Bader_charge_e": 0.22}, "emptiest_Cu_site_before_it_was_emptied": {"height_A": -2.71, "neighbours_A": {"Cu": [2.5, 2.5, 2.51, 2.51, 2.52, 2.53, 2.53, 2.54, 2.54, 2.55, 2.55, 2.56]}, "next_atom_beyond_those_A": 3.55, "Voronoi_volume_A3": 11.4}, "nearest_atom_to_that_site_now_A": 2.15, "Bi_to_that_A": 2.19, "host_atoms_well_off_their_sites": 1, "over_the_lowest_form_eV": {"r²SCAN": 1.12}}, {"form": "D", "Bi": {"height_A": -2.56, "neighbours_A": {"Cu": [2.51, 2.53, 2.63, 2.66, 2.68, 2.77, 2.79, 2.82, 2.84, 2.88, 3.13]}, "next_atom_beyond_those_A": 3.41, "Voronoi_volume_A3": 15.9, "from_the_nearest_Cu_site_A": 0.35, "Bader_charge_e": 0.17}, "emptiest_Cu_site_before_it_was_emptied": {"height_A": -2.71, "neighbours_A": {"Cu": [2.5, 2.5, 2.51, 2.51, 2.52, 2.53, 2.53, 2.54, 2.54, 2.55, 2.55, 2.56]}, "next_atom_beyond_those_A": 3.55, "Voronoi_volume_A3": 11.4}, "nearest_atom_to_that_site_now_A": 2.35, "Bi_to_that_A": 2.35, "over_the_lowest_form_eV": {"r²SCAN": 1.42}}], "lowest_form_over_the_lowest_state_of_Bi_here_eV": {"r²SCAN": 0.0, "PBEsol": 0.0, "RPBE": 0.0}, "main_hops": [{"hop": 1, "between_forms": ["C", "one that isn't listed"], "atoms_that_move_A": [["Cu", 2.43], ["Cu", 2.4], ["Bi", 0.81]], "Bi_at_the_top": {"height_A": -2.54, "neighbours_A": {"Cu": [2.64, 2.67, 2.69, 2.74, 2.79, 2.96, 2.97, 3.02, 3.06, 3.14, 3.15, 3.2, 3.29], "Si": [3.27]}, "next_atom_beyond_those_A": 3.44, "Voronoi_volume_A3": 17.4, "Bader_charge_e": 0.19}, "top_over_the_lowest_form_eV": {"r²SCAN": 1.8}}, {"hop": 2, "between_forms": ["D", "B"], "atoms_that_move_A": [["Cu", 2.59], ["Cu", 2.25], ["Bi", 1.07]], "Bi_at_the_top": {"height_A": -2.4, "neighbours_A": {"Cu": [2.54, 2.68, 2.7, 2.73, 2.81, 2.85, 2.88, 2.89, 2.91, 3.08, 3.12, 3.26], "Si": [3.2]}, "next_atom_beyond_those_A": 3.33, "Voronoi_volume_A3": 16.5, "Bader_charge_e": 0.19}, "top_over_its_two_ends_eV": {"r²SCAN": [0.4, 1.18]}, "top_over_the_lowest_form_eV": {"r²SCAN": 1.82}}, {"hop": 3, "between_forms": ["C", "D"], "atoms_that_move_A": [["Cu", 2.17], ["Cu", 1.47]], "Cu_at_the_top": {"height_A": -2.68, "neighbours_A": {"Cu": [2.31, 2.32, 2.36, 2.4, 2.6, 2.67, 2.72, 2.77]}, "next_atom_beyond_those_A": 3.11, "Voronoi_volume_A3": 14.4, "Bader_charge_e": 0.05}, "top_over_its_two_ends_eV": {"r²SCAN": [0.75, 0.44]}, "top_over_the_lowest_form_eV": {"r²SCAN": 1.87}}], "lowest_route_along_[-101]": {"highest_hop": 3, "migration_barrier_eV": {"r²SCAN": 1.87, "PBEsol": 1.95, "RPBE": 1.63}}, "lowest_route_along_[1-21]": {"highest_hop": 3, "migration_barrier_eV": {"r²SCAN": 1.87, "PBEsol": 1.95, "RPBE": 1.63}}}, {"defect": "Bi as an interstitial, or on a site beside an interstitial Cu atom", "searched": {"PET-MAD": {"starts": 176, "forms": 47, "paths": 670}, "r²SCAN": {"forms": 14, "paths": 14, "further_tops_looked_at": 6}}, "forms": [{"form": "A", "Bi": {"height_A": -2.49, "neighbours_A": {"Cu": [2.62, 2.63, 2.63, 2.64, 2.64, 2.67, 2.7, 2.8, 2.8, 2.84, 2.88]}, "next_atom_beyond_those_A": 3.35, "Voronoi_volume_A3": 15.3, "from_the_nearest_Cu_site_A": 0.27, "Bader_charge_e": 0.21}, "Cu_atom_farthest_off_a_site": {"height_A": -1.22, "neighbours_A": {"N": [2.16], "Si": [2.2], "Cu": [2.3, 2.37, 2.4, 2.46, 2.55, 2.62]}, "next_atom_beyond_those_A": 2.8, "Voronoi_volume_A3": 11.7, "from_the_nearest_Cu_site_A": 1.88}, "Bi_to_that_A": 2.8, "host_atoms_well_off_their_sites": 1, "over_the_lowest_form_eV": {"r²SCAN": 0.0}}, {"form": "B", "Bi": {"height_A": -0.85, "neighbours_A": {"N": [2.36], "Cu": [2.57, 2.61, 2.62, 2.67, 2.67, 2.69, 2.74], "Si": [2.61]}, "next_atom_beyond_those_A": 3.19, "Voronoi_volume_A3": 14.8, "from_the_nearest_Cu_site_A": 0.24, "Bader_charge_e": 0.29}, "Cu_atom_farthest_off_a_site": {"height_A": -1.2, "neighbours_A": {"N": [1.96], "Cu": [2.33, 2.34, 2.35]}, "next_atom_beyond_those_A": 2.64, "Voronoi_volume_A3": 13.1, "from_the_nearest_Cu_site_A": 2.1}, "Bi_to_that_A": 3.59, "host_atoms_well_off_their_sites": 1, "over_the_lowest_form_eV": {"r²SCAN": 0.68}}, {"form": "C", "Bi": {"height_A": -0.69, "neighbours_A": {"N": [2.44, 2.83], "Cu": [2.52, 2.66, 2.68, 2.69, 2.75, 2.78, 2.83], "Si": [2.95]}, "next_atom_beyond_those_A": 3.11, "Voronoi_volume_A3": 15.5, "from_the_nearest_Cu_site_A": 0.3, "Bader_charge_e": 0.62}, "Cu_atom_farthest_off_a_site": {"height_A": -1.19, "neighbours_A": {"N": [2.13], "Si": [2.27], "Cu": [2.33, 2.34, 2.4, 2.45, 2.5, 2.5, 2.64]}, "next_atom_beyond_those_A": 2.98, "Voronoi_volume_A3": 11.6, "from_the_nearest_Cu_site_A": 1.87}, "Bi_to_that_A": 4.01, "host_atoms_well_off_their_sites": 2, "over_the_lowest_form_eV": {"r²SCAN": 1.42}}], "main_hops": [{"hop": 1, "between_forms": ["C", "B"], "atoms_that_move_A": [["Cu", 2.57], ["Bi", 2.21], ["Cu", 0.89]], "Bi_at_the_top": {"height_A": -0.72, "neighbours_A": {"N": [2.52, 2.84, 3.16], "Cu": [2.57, 2.65, 2.67, 2.73, 2.74, 2.81, 2.85], "Si": [2.89]}, "next_atom_beyond_those_A": 3.29, "Voronoi_volume_A3": 16.2, "Bader_charge_e": 0.55}, "top_over_its_two_ends_eV": {"r²SCAN": [0.28, 1.02]}, "top_over_the_lowest_form_eV": {"r²SCAN": 1.7}}], "lowest_route_along_[-101]": {"hops_in_a_repeat": 13, "repeat_A": {"[-101]": 3.8, "[1-21]": 6.57}, "highest_hop": 1, "migration_barrier_eV": {"r²SCAN": 1.7, "PBEsol": 1.85, "RPBE": 1.21}}, "lowest_route_along_[1-21]": {"hops_in_a_repeat": 13, "repeat_A": {"[-101]": 3.8, "[1-21]": 6.57}, "highest_hop": 1, "migration_barrier_eV": {"r²SCAN": 1.7, "PBEsol": 1.85, "RPBE": 1.21}}}], "result": {"in the perfect crystal": {"carried_in_r²SCAN_by": "Bi in place of Cu, with one Cu vacancy", "activation_energy_eV": {"r²SCAN": 1.46, "PBEsol": 1.56, "RPBE": 1.27}}, "along [-101]": {"carried_in_r²SCAN_by": "Bi in place of Cu, with one Cu vacancy", "activation_energy_eV": {"r²SCAN": 1.87, "PBEsol": 1.95, "RPBE": 1.63}}, "along [1-21]": {"carried_in_r²SCAN_by": "Bi in place of Cu, with one Cu vacancy", "activation_energy_eV": {"r²SCAN": 1.87, "PBEsol": 1.95, "RPBE": 1.63}}, "segregation_energy_eV_negative_if_bound": {"r²SCAN": -1.06, "PBEsol": -1.0, "RPBE": -1.02}, "easiest_top_over_the_lowest_state_in_the_perfect_crystal_eV": {"r²SCAN": 0.8, "PBEsol": 0.95, "RPBE": 0.62}, "easiest_direction_less_the_perfect_crystal_eV": {"r²SCAN": 0.41, "PBEsol": 0.38, "RPBE": 0.37}, "agreement": "The methods agree on the sign. In r²SCAN, PBEsol and RPBE the activation energy is higher along the interface. They span 0.04 eV, or 10% of the largest.", "with_the_segregation_energy_counted": {"about": "That difference plus the segregation energy is the change in the activation energy of the flux of Bi, while it's dilute and in equilibrium with the perfect crystal. A strongly bound one soon fills its sites, and then gains less.", "easiest_direction_less_the_perfect_crystal_eV": {"r²SCAN": -0.66, "PBEsol": -0.61, "RPBE": -0.65}, "agreement": "The methods agree on the sign. In r²SCAN, PBEsol and RPBE that flux has a lower activation energy along the interface. They span 0.05 eV, or 8% of the largest."}, "log10_rates": {"about": "The common logarithm of (kT/h) exp(−E/kT), per second, with that activation energy as E. The prefactor is assumed, and entropies and correlation are left out, so it may be off by a few powers of ten.", "at_100_C": {"easiest direction": {"r²SCAN": -12.4, "PBEsol": -13.4, "RPBE": -9.1, "spread": 4.3}, "perfect crystal": {"r²SCAN": -6.8, "PBEsol": -8.2, "RPBE": -4.3, "spread": 3.9}}, "at_400_C": {"easiest direction": {"r²SCAN": -0.9, "PBEsol": -1.5, "RPBE": 0.9, "spread": 2.4}, "perfect crystal": {"r²SCAN": 2.2, "PBEsol": 1.5, "RPBE": 3.6, "spread": 2.1}}}}, "structures": {"of": "Bi in place of Cu, with one Cu vacancy, at the interface, relaxed in r²SCAN", "cell_A": [[7.5849, 0.0, 0.0], [-3.7924, 6.5687, 0.0], [0.0, 0.0, 25.8632]], "interface_at_z_A": 12.93, "symbols": "Si Si Si N N N N Si Si Si N N N N Cu Cu Cu Cu Cu Cu Cu Cu Cu Si Si Si N N N N Si Si Si N N N N Si Si Si N N N N Si Si Si N N N N Si Si Si N N N N Si Si Si N N N N Cu Cu Cu Cu Cu Cu Cu Cu Cu Cu Cu Cu Cu Cu Cu Cu Cu Cu Cu Cu Cu Cu Cu Cu Cu Cu Cu Cu Cu Cu Cu Cu Cu Cu Cu Cu Cu Cu Cu Cu Cu Cu Cu Cu Cu Cu Cu Cu Cu Bi", "lowest_form_A": [[0.22, 2.67, 22.4], [1.38, 5.42, 22.4], [-1.58, 5.06, 22.4], [0.01, 4.39, 22.44], [6.22, 1.98, 22.35], [2.78, 4.4, 22.35], [2.4, 0.21, 22.35], [3.6, 3.95, 23.8], [2.38, 1.15, 23.8], [5.42, 1.49, 23.8], [3.8, 2.2, 23.8], [-2.41, 4.61, 23.84], [1.02, 2.18, 23.84], [1.41, 6.37, 23.84], [2.53, 3.04, 25.83], [1.3, 5.21, 25.47], [3.7, 0.68, 25.83], [5.16, 2.87, 25.83], [3.75, 5.14, 25.85], [6.37, 0.77, 25.85], [0.07, 2.86, 25.47], [-1.35, 5.09, 25.47], [1.28, 0.68, 25.85], [0.21, 2.67, 13.67], [1.35, 5.53, 13.69], [-1.65, 5.05, 13.62], [-0.01, 4.42, 13.55], [6.19, 2.05, 13.67], [2.74, 4.56, 13.69], [2.41, 0.21, 13.62], [3.55, 3.98, 15.06], [2.41, 1.19, 15.07], [5.34, 1.58, 15.1], [3.76, 2.26, 14.99], [-2.42, 4.63, 15.13], [1.01, 2.2, 15.13], [1.32, 6.44, 15.17], [0.19, 2.7, 16.57], [1.37, 5.45, 16.58], [-1.59, 5.1, 16.56], [-0.01, 4.41, 16.54], [6.19, 2.0, 16.57], [2.78, 4.44, 16.56], [2.38, 0.26, 16.54], [3.59, 3.94, 18.0], [2.4, 1.19, 18.0], [5.37, 1.54, 18.02], [3.78, 2.22, 17.99], [-2.42, 4.64, 18.02], [1.0, 2.2, 18.02], [1.4, 6.39, 18.04], [0.2, 2.69, 19.48], [1.38, 5.43, 19.48], [-1.58, 5.08, 19.47], [-0.0, 4.4, 19.48], [6.2, 1.98, 19.47], [2.79, 4.42, 19.46], [2.38, 0.24, 19.45], [3.6, 3.92, 20.91], [2.41, 1.18, 20.91], [5.38, 1.51, 20.91], [3.79, 2.2, 20.93], [-2.41, 4.62, 20.92], [1.01, 2.19, 20.93], [1.4, 6.36, 20.94], [3.81, 2.17, 1.97], [2.51, 4.39, 1.96], [1.27, 6.54, 1.94], [-1.2, 2.19, 1.96], [-2.5, 4.36, 1.94], [0.02, -0.02, 2.0], [1.28, 2.19, 1.94], [0.02, 4.36, 1.67], [-1.25, 6.5, 1.95], [5.09, 1.42, 3.99], [3.81, 3.62, 4.0], [2.54, 5.8, 4.01], [0.03, 1.43, 4.02], [-1.22, 3.62, 3.96], [-2.5, 5.8, 4.01], [2.55, 1.41, 4.0], [1.27, 3.62, 3.98], [0.03, 5.78, 3.96], [0.03, 2.87, 6.06], [-1.23, 5.04, 6.03], [1.29, 0.68, 6.07], [2.55, 2.87, 6.06], [1.29, 5.05, 6.06], [3.82, 0.67, 6.04], [5.09, 2.87, 6.03], [3.82, 5.05, 6.05], [6.35, 0.67, 6.05], [1.3, 2.13, 8.14], [0.05, 4.3, 8.1], [2.56, -0.1, 8.09], [3.84, 2.13, 8.08], [2.56, 4.31, 8.13], [5.1, -0.06, 8.11], [6.35, 2.11, 8.09], [-2.5, 4.32, 8.09], [0.04, -0.09, 8.11], [2.62, 1.31, 10.11], [0.04, 5.76, 10.12], [5.07, 1.38, 10.2], [3.91, 3.56, 10.17], [2.59, 5.79, 10.2], [-0.01, 1.31, 10.14], [-1.25, 3.57, 10.1], [-2.45, 5.75, 10.26], [6.26, 0.63, 12.25], [5.19, 3.0, 12.23], [3.94, 5.09, 12.25], [1.2, 0.93, 12.23], [3.81, 0.55, 12.22], [1.34, 3.48, 10.97]], "top_of_the_easiest_route_A": [[0.22, 2.67, 22.4], [1.38, 5.42, 22.4], [-1.58, 5.06, 22.4], [0.01, 4.39, 22.44], [6.22, 1.98, 22.35], [2.78, 4.4, 22.35], [2.4, 0.21, 22.35], [3.6, 3.95, 23.8], [2.38, 1.15, 23.8], [5.42, 1.49, 23.8], [3.8, 2.2, 23.8], [-2.41, 4.61, 23.84], [1.02, 2.18, 23.84], [1.41, 6.37, 23.84], [2.53, 3.04, 25.83], [1.3, 5.21, 25.47], [3.7, 0.68, 25.83], [5.16, 2.87, 25.83], [3.75, 5.14, 25.85], [6.37, 0.77, 25.85], [0.07, 2.86, 25.47], [-1.35, 5.09, 25.47], [1.28, 0.68, 25.85], [0.38, 2.71, 13.65], [1.44, 5.51, 13.66], [-1.55, 5.07, 13.63], [0.08, 4.43, 13.51], [6.36, 2.06, 13.74], [2.79, 4.41, 13.65], [2.5, 0.21, 13.65], [3.65, 3.94, 15.08], [2.5, 1.17, 15.09], [5.47, 1.55, 15.12], [3.88, 2.22, 15.01], [-2.35, 4.63, 15.13], [1.12, 2.22, 15.15], [1.46, 6.4, 15.16], [0.27, 2.69, 16.58], [1.45, 5.43, 16.58], [-1.53, 5.09, 16.57], [0.06, 4.4, 16.54], [6.27, 1.99, 16.59], [2.85, 4.41, 16.56], [2.45, 0.24, 16.56], [3.64, 3.92, 18.01], [2.46, 1.18, 18.02], [5.43, 1.52, 18.02], [3.84, 2.21, 18.0], [-2.37, 4.63, 18.02], [1.06, 2.2, 18.04], [1.45, 6.37, 18.03], [0.24, 2.68, 19.48], [1.42, 5.42, 19.48], [-1.55, 5.08, 19.48], [0.03, 4.39, 19.48], [6.24, 1.97, 19.48], [2.82, 4.41, 19.46], [2.42, 0.23, 19.47], [3.62, 3.92, 20.91], [2.42, 1.17, 20.92], [5.39, 1.51, 20.91], [3.81, 2.2, 20.94], [-2.39, 4.62, 20.92], [1.03, 2.19, 20.94], [1.42, 6.36, 20.93], [3.74, 2.18, 1.97], [2.44, 4.41, 1.95], [1.21, 6.55, 1.94], [-1.28, 2.2, 1.97], [-2.57, 4.36, 1.95], [-0.05, -0.01, 2.0], [1.2, 2.2, 1.92], [-0.06, 4.37, 1.66], [-1.32, 6.5, 1.94], [4.95, 1.44, 4.0], [3.67, 3.63, 4.0], [2.41, 5.82, 4.02], [-0.11, 1.45, 4.01], [-1.38, 3.63, 3.99], [-2.64, 5.81, 4.01], [2.4, 1.42, 3.96], [1.12, 3.64, 3.93], [-0.11, 5.79, 3.94], [-0.19, 2.9, 6.06], [-1.44, 5.06, 6.06], [1.08, 0.7, 6.03], [2.33, 2.87, 5.98], [1.08, 5.07, 6.03], [3.61, 0.67, 5.99], [4.88, 2.89, 6.07], [3.63, 5.08, 6.06], [6.15, 0.72, 6.06], [1.0, 2.14, 8.08], [-0.22, 4.35, 8.12], [2.27, -0.04, 8.05], [3.52, 2.11, 8.02], [2.32, 4.27, 8.02], [4.83, -0.0, 8.04], [6.05, 2.19, 8.22], [-2.78, 4.31, 8.19], [-0.22, -0.02, 8.1], [2.24, 1.46, 10.12], [0.99, 3.49, 10.15], [-0.29, 5.99, 10.08], [4.22, 2.64, 10.25], [2.5, 3.01, 12.17], [-0.28, 1.52, 10.26], [-1.38, 3.82, 10.25], [-2.68, 5.88, 10.17], [6.28, 0.66, 12.4], [5.28, 2.93, 12.35], [4.13, 5.01, 12.26], [1.2, 0.9, 12.25], [3.79, 0.82, 12.17], [2.25, 5.68, 10.41]]}, "notes_on_the_results": {"doubts": ["For Bi as an interstitial, or on a site beside an interstitial Cu atom, at the interface: in this narrow cell it can travel through its periodic image, by a closed row of displaced atoms or by leaving a part of itself behind, which is no lone defect's route. Such forms, and the hops whose proposed paths do so, were set aside. "]}, "run_times": ["search for forms and paths on the learned potential PET-MAD, 25 runs (107 to 117 atoms): 2 to 3,515 s each on 8 vCPUs (AMD EPYC, AMD EPYC 9755, Intel Xeon).", "search for forms and paths on the learned potential PET-MAD, 4 runs (115 to 117 atoms): 37 to 3,936 s each on 16 vCPUs (AMD EPYC, AMD EPYC 9755, Intel Xeon).", "force constants on the learned potential PET-MAD, from which DFT's optimiser starts, 19 runs (115 to 117 atoms): 34 to 159 s each on 8 vCPUs (AMD EPYC, AMD EPYC 9755, Intel Xeon).", "r²SCAN relaxations of forms, paths and saddles in the DFT code, 25 runs (115 to 117 atoms): 11 to 123 s each on one H100.", "r²SCAN single point, with a search for lower electronic states, in the DFT code, 18 runs (107 to 117 atoms): 29 to 49 s each on one H100.", "PBEsol stresses of the perfect crystal, for its lattice, in the DFT code (1 atoms): 4 s on 16 vCPUs (AMD EPYC).", "PBEsol single point, with a search for lower electronic states, in the DFT code, 10 runs (107 to 117 atoms): 20 to 33 s each on one H100.", "RPBE stresses of the perfect crystal, for its lattice, in the DFT code (1 atoms): 5 s on 16 vCPUs (AMD EPYC).", "RPBE single point, with a search for lower electronic states, in the DFT code, 10 runs (107 to 117 atoms): 20 to 34 s each on one H100.", "r²SCAN single point, with a search for lower electronic states, in the DFT code (116 atoms): 39 s on one H200.", "PBEsol single point, with a search for lower electronic states, in the DFT code (116 atoms): 24 s on one H200.", "RPBE single point, with a search for lower electronic states, in the DFT code (116 atoms): 19 s on one H200.", "r²SCAN relaxations of forms, paths and saddles in the DFT code, 5 runs (107 to 108 atoms): 203 to 614 s each on 8 vCPUs (AMD EPYC, AMD EPYC 9755)."]}